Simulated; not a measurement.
{"formula": "LaAg6F12", "space_group": "R-3", "property": "electric field gradients and quadrupole couplings", "method": {"name": "r²SCAN", "program": "dft", "known_error": "In our tests on 74 crystals, none a known magnet or with a U, 83 quadrupole couplings lay typically 10% from the measured ones, but small ones can be far off, and in four salts with nearly degenerate d orbitals Fe's Mössbauer splittings were mostly 1.6 to 3 times too large."}, "notes": ["The gradients are for atoms at rest. Vzz is the tensor's principal value of largest size. A coupling is the size of eQVzz/h, for the isotope's tabulated quadrupole moment Q (Stone, IAEA, INDC(NDS)-0833, 2021). A site's number counts its element's sites in the structure's order.", "The gradients are those of the magnetic state, whose order, uneven filling of the orbitals or slight distortion can give a site a gradient or an asymmetry that the structure's symmetry forbids. Where it makes a site's atoms differ, the largest is given. An NQR line leaves out the hyperfine field of that order, which would split it.", "The remaining notes are on the crystal's structure and ground state.", "r²SCAN can choose the wrong magnetic order, or give one to a crystal that really has none."], "caution": "The crystal's structure or ground state is in some doubt; see the notes after the results.", "values": {"sites": {"Ag": {"Vzz_1e21_V_per_m2": 8.86, "asymmetry": 0.11}, "La": {"Vzz_1e21_V_per_m2": 5.17, "asymmetry": 0.0, "Vzz_axis": "along c", "isotope": "139La", "quadrupole_coupling_size_MHz": 25.7, "highest_NQR_line_MHz": 5.52}, "F1": {"Vzz_1e21_V_per_m2": 9.67, "asymmetry": 0.32}, "F2": {"Vzz_1e21_V_per_m2": -4.24, "asymmetry": 0.79}}}, "structure": {"cell": {"a": 10.339, "c": 9.754}, "sites": [["Ag", "18f", 0.0207, 0.2468, 0.6413], ["La", "3a", 0, 0, 0], ["F", "18f", 0.002, 0.2083, 0.3819], ["F", "18f", -0.0008, 0.8123, 0.1311]], "relaxed_in": "r²SCAN", "starting_structure": "a calculated one from the Alexandria database"}, "ground_state": {"method": "r²SCAN", "program": "dft", "energy_above_hull_meV_per_atom": 79, "magnetic_order": "ferromagnetic"}, "notes_on_the_results": {"notes": ["The remaining notes are on the crystal's structure and ground state.", "Without a U, the gap in r²SCAN of a compound with moments on an open d shell can be several times too narrow."]}, "run_times": {"this_property": ["r²SCAN single point with electric field gradients (19 atoms, 162 k-points, spin-polarised): 24 s on 16 vCPUs (AMD EPYC)."]}}